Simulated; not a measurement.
{"material": "amorphous SiO₂/largely crystalline HfO₂ with an oxide layer of 75% Sr and 25% Te", "family": "dipole layers between amorphous silica and largely crystalline hafnia", "design": {"dopant": "Te", "codopant": "Sr", "share": 75}, "added_cations_1e14_per_cm2": {"Sr": 5.44, "Te": 1.81}, "method": "Learned potentials made this structure. NEP89 quenched the two films, and PET-MAD relaxed them, and then, with every mass set to 25 u, melted the middle of the stack at 5000 K, held it at 3200 K for 4.5 ps, cooled it to 1400 K in 9 ps and then to 100 K, and relaxed it. r²SCAN at 500 eV (PAW, Γ point, dipole correction) then relaxed it for up to 12 steps, towards 0.12 eV/Å. Atoms tagged 0 stayed where the potentials put them, and those tagged 2 moved as one body. The undoped stacks' and crystalline oxides' values were calculated beforehand in the DFT code, with the same PAW files. A threshold shift is the vacuum step of a blank, which is the same stack with a layer of HfO₂, less this stack's.", "check_against_measurements": "This method missed its check: for six elements, differences between mean shifts were 0.32 V off, where 0.25 was allowed and predicting no change gives 0.44. That supports a large change's direction, and not its size. The other quantities are unchecked. Measured with Sr alone, in other stacks: the most negative of five caps of unknown dose (Kirsch et al., Applied Physics Letters, 2008), whose shifts were 0.25 to 0.6 V in size (Sivasubramani et al., VLSI Symposium 2007). No measured shift was compared for Te.", "limits": "There is no silicon channel, gate metal or fixed charge, and the layer was put at the interface by hand. The potentials have no explicit long-range electrostatics. PET-MAD's energies favour large dipoles more than r²SCAN's do, so it probably exaggerates differences between layers. The slab's free faces can set its gap. The melt's height is fixed by an assumed volume for each oxide, which the added thickness mostly repeats.", "note": "This is one small glass. Its step scatters from glass to glass by 0.6 to 1.2 V, depending on the layer, so only the mean of many is a prediction. A state's shares are as the DFT code divides it among the atoms, and another division would give other shares.", "zero_of_the_shifts": "The blank only adds HfO₂ to HfO₂, which should shift nothing, yet its vacuum step lies 0.26 ± 0.05 V from that of the stack with no layer, for an unknown cause. So the zero of these shifts is unsure by about that much, and those from the blank were mostly more negative than the measured ones.", "threshold_shift_of_all_cells_V": {"mean": -1.175, "standard_error": 0.09, "cells": 128, "mean_from_the_stack_with_no_layer": -0.911}, "r2SCAN": {"vacuum_step_hafnia_less_silica_eV": -0.379, "slab_gap_eV": 3.944, "highest_filled_state_shares": {"Si": 0.05, "O": 0.93, "Hf": 0.01, "Te": 0.01, "Sr": 0.0}, "lowest_empty_state_shares": {"Si": 0.02, "O": 0.48, "Hf": 0.05, "Te": 0.37, "Sr": 0.07}, "threshold_shift_V": -1.017, "largest_force_left_eV_per_angstrom": 0.226, "dopants": {"Sr": {"effective_coordination_number": 5.57, "oxygen_bond_angstrom": 2.525, "share_of_its_oxygens_on_Si": 0.44, "share_of_its_oxygens_on_Hf": 0.59}, "Te": {"effective_coordination_number": 3.12, "oxygen_bond_angstrom": 1.928, "share_of_its_oxygens_on_Si": 0.17, "share_of_its_oxygens_on_Hf": 0.33}}, "Si_O_Si_bridges": 43, "oxygens_on_one_Si": 10, "O_O_bonds": 0}, "structure_from_the_learned_potentials": {"cell_angstrom": [10.5, 10.5, 29.0], "elements": "Si O O Si O O O O O O O O O O Si O O O O Si O Si O Si O O O Si O O Si O Si Si O O O O O Si O O Si Si Si Si Si O O O O O O Si Si O O O Si Si Si Si O O O O O O Si Si O O O O Hf O O Hf Hf O O Hf O O O O O Hf Hf O O Hf Hf O O Hf O O O O O Hf O O O Hf Hf Hf O O Hf O O O Hf O O O O O O O O Hf O Hf Hf Hf Hf O O O O O O O O Hf Hf Hf Hf O O O O O Te Sr Sr Sr Sr Sr O O O O O O O Te Sr O", "tags": "100111110011010010000000101011011001100100010100000110010011110011111001221221222221111112221121211121212221121212221122112211212111221212221111111111111111111111", "positions_angstrom": [[5.874, 5.813, 9.672], [6.033, 1.217, 6.139], [3.886, 8.082, 8.455], [2.056, 2.326, 11.264], [0.926, 1.245, 11.657], [0.644, 6.418, 11.68], [10.027, 0.308, 9.762], [6.763, 4.537, 10.318], [4.447, 2.524, 7.865], [1.002, 2.716, 5.102], [3.111, 2.337, 12.421], [7.75, 2.454, 11.525], [8.086, 0.843, 7.824], [1.507, 7.847, 9.603], [3.244, 1.565, 8.395], [6.092, 9.52, 7.671], [0.187, 5.281, 9.394], [9.304, 9.105, 7.873], [6.905, 5.936, 5.867], [1.547, 9.244, 5.706], [5.449, 5.414, 8.118], [9.769, 4.477, 8.334], [0.288, 3.91, 7.234], [2.596, 6.413, 5.829], [6.899, 8.432, 12.153], [10.462, 9.365, 5.426], [7.827, 9.595, 9.954], [6.982, 0.121, 6.841], [3.455, 5.067, 12.985], [4.657, 5.9, 10.784], [2.14, 1.703, 5.717], [1.241, 3.793, 11.309], [3.991, 6.406, 12.23], [4.805, 9.402, 8.642], [7.857, 9.764, 5.773], [8.908, 3.402, 9.222], [2.899, 7.589, 11.867], [8.753, 5.523, 7.644], [1.642, 5.239, 5.231], [3.249, 3.095, 16.413], [5.622, 3.816, 5.966], [9.032, 7.354, 5.81], [8.516, 5.862, 6.08], [8.084, 1.439, 12.853], [4.952, 2.414, 6.315], [10.392, 0.066, 11.33], [9.152, 8.893, 6.238], [4.192, 6.049, 5.809], [2.104, 0.169, 5.165], [2.278, 7.878, 5.124], [9.487, 4.816, 5.219], [2.75, 2.042, 9.836], [0.61, 9.119, 11.651], [5.515, 5.344, 6.482], [2.284, 7.912, 8.206], [5.299, 9.392, 10.175], [2.138, 6.531, 7.384], [2.01, 1.713, 7.353], [8.792, 10.254, 8.87], [1.436, 7.782, 11.203], [0.236, 5.025, 10.97], [8.16, 3.749, 10.625], [3.814, 0.082, 8.233], [1.738, 9.137, 7.309], [9.236, 4.624, 11.506], [9.123, 0.291, 12.317], [4.922, 6.923, 13.458], [2.842, 2.859, 17.987], [6.706, 8.623, 10.626], [0.465, 4.179, 5.644], [3.65, 2.209, 5.367], [6.696, 7.196, 9.732], [7.326, 10.172, 23.832], [2.078, 3.161, 23.849], [5.228, 6.644, 18.241], [2.078, 10.165, 23.837], [4.521, 6.658, 23.898], [2.219, 8.597, 19.698], [5.95, 3.161, 22.358], [9.765, 3.165, 23.895], [7.325, 3.168, 23.825], [0.705, 10.166, 22.365], [9.767, 6.668, 23.889], [0.586, 4.644, 18.232], [6.31, 4.871, 18.343], [0.976, 10.258, 20.274], [5.868, 1.468, 18.398], [4.868, 3.394, 18.768], [7.627, 4.956, 19.846], [2.078, 6.668, 23.848], [4.521, 3.156, 23.893], [0.707, 3.167, 22.374], [2.019, 4.763, 19.679], [8.69, 3.276, 19.417], [10.09, 4.916, 22.08], [5.087, 9.954, 18.354], [2.114, 8.413, 21.886], [8.967, 8.696, 18.174], [2.968, 4.553, 15.7], [3.312, 0.028, 19.155], [7.362, 8.415, 21.88], [9.99, 2.991, 17.844], [10.089, 8.417, 22.074], [1.13, 8.917, 18.095], [2.117, 4.918, 21.892], [8.62, 8.416, 23.462], [3.37, 1.408, 23.471], [7.471, 1.403, 19.712], [6.212, 6.692, 20.223], [7.364, 4.923, 21.876], [2.165, 1.614, 19.727], [4.521, 10.158, 23.896], [8.672, 1.165, 17.985], [9.767, 10.166, 23.888], [8.617, 1.416, 23.46], [7.361, 1.416, 21.874], [1.405, 6.711, 20.054], [8.752, 6.536, 19.592], [10.089, 1.419, 22.076], [4.834, 1.409, 22.074], [6.214, 10.126, 20.171], [6.271, 3.154, 20.292], [4.839, 4.912, 22.083], [3.37, 8.408, 23.471], [8.723, 10.245, 20.191], [4.7, 5.324, 14.841], [8.617, 4.916, 23.463], [7.711, 8.352, 19.73], [5.952, 10.162, 22.363], [0.86, 3.113, 20.268], [10.113, 6.018, 15.13], [3.764, 5.274, 18.777], [2.114, 1.42, 21.886], [4.838, 8.41, 22.08], [0.66, 8.63, 15.28], [7.327, 6.667, 23.842], [4.882, 10.182, 16.411], [0.708, 6.666, 22.371], [5.956, 6.662, 22.368], [3.373, 4.909, 23.476], [10.03, 10.24, 18.683], [3.877, 8.124, 18.7], [0.756, 1.372, 18.093], [3.496, 3.091, 20.256], [10.475, 3.403, 15.757], [2.676, 1.959, 15.463], [8.877, 4.112, 14.975], [2.294, 10.23, 16.238], [10.346, 6.885, 17.551], [6.538, 1.731, 15.931], [5.301, 3.056, 12.256], [1.639, 3.627, 13.951], [6.055, 4.071, 14.266], [5.24, 6.591, 16.25], [8.848, 2.301, 14.018], [6.689, 0.949, 13.444], [4.864, 3.254, 16.65], [8.323, 8.23, 15.216], [8.185, 3.631, 16.666], [9.84, 7.769, 14.274], [6.169, 8.808, 14.362], [6.39, 8.362, 18.187]]}, "structure_after_r2SCAN": {"cell_angstrom": [10.5, 10.5, 29.0], "elements": "Si O O Si O O O O O O O O O O Si O O O O Si O Si O Si O O O Si O O Si O Si Si O O O O O Si O O Si Si Si Si Si O O O O O O Si Si O O O Si Si Si Si O O O O O O Si Si O O O O Hf O O Hf Hf O O Hf O O O O O Hf Hf O O Hf Hf O O Hf O O O O O Hf O O O Hf Hf Hf O O Hf O O O Hf O O O O O O O O Hf O Hf Hf Hf Hf O O O O O O O O Hf Hf Hf Hf O O O O O Te Sr Sr Sr Sr Sr O O O O O O O Te Sr O", "tags": "100111110011010010000000101011011001100100010100000110010011110011111001221221222221111112221121211121212221121212221122112211212111221212221111111111111111111111", "positions_angstrom": [[5.903, 5.892, 9.641], [6.033, 1.217, 6.139], [3.886, 8.082, 8.455], [2.074, 2.354, 11.254], [1.017, 1.212, 11.665], [0.633, 6.425, 11.685], [10.043, 0.368, 9.748], [6.75, 4.605, 10.293], [4.447, 2.524, 7.865], [1.002, 2.716, 5.102], [3.155, 2.452, 12.375], [7.739, 2.52, 11.475], [8.086, 0.843, 7.824], [1.48, 7.854, 9.586], [3.244, 1.565, 8.395], [6.092, 9.52, 7.671], [0.202, 5.3, 9.363], [9.304, 9.105, 7.873], [6.905, 5.936, 5.867], [1.547, 9.244, 5.706], [5.449, 5.414, 8.118], [9.769, 4.477, 8.334], [0.288, 3.91, 7.234], [2.596, 6.413, 5.829], [6.96, 8.491, 12.145], [10.462, 9.365, 5.426], [7.854, 9.647, 9.957], [6.982, 0.121, 6.841], [3.674, 5.175, 12.916], [4.681, 6.094, 10.71], [2.14, 1.703, 5.717], [1.205, 3.798, 11.27], [4.045, 6.572, 12.172], [4.805, 9.402, 8.642], [7.857, 9.764, 5.773], [8.894, 3.412, 9.197], [2.848, 7.662, 11.839], [8.753, 5.523, 7.644], [1.642, 5.239, 5.231], [3.398, 3.538, 16.22], [5.622, 3.816, 5.966], [9.032, 7.354, 5.81], [8.516, 5.862, 6.08], [8.118, 1.618, 12.872], [4.952, 2.414, 6.315], [10.384, 0.129, 11.326], [9.152, 8.893, 6.238], [4.192, 6.049, 5.809], [2.104, 0.169, 5.165], [2.278, 7.878, 5.124], [9.487, 4.816, 5.219], [2.735, 2.052, 9.817], [0.528, 9.135, 11.614], [5.515, 5.344, 6.482], [2.284, 7.912, 8.206], [5.318, 9.394, 10.171], [2.138, 6.531, 7.384], [2.01, 1.713, 7.353], [8.817, 10.278, 8.866], [1.382, 7.81, 11.188], [0.22, 5.051, 10.938], [8.138, 3.801, 10.588], [3.814, 0.082, 8.233], [1.738, 9.137, 7.309], [9.21, 4.693, 11.438], [9.149, 0.441, 12.331], [4.894, 7.228, 13.377], [3.108, 3.242, 17.786], [6.75, 8.653, 10.616], [0.465, 4.179, 5.644], [3.65, 2.209, 5.367], [6.771, 7.249, 9.681], [7.443, 10.905, 23.659], [2.195, 3.894, 23.677], [5.299, 7.322, 18.059], [2.195, 10.898, 23.665], [4.638, 7.391, 23.726], [2.305, 9.341, 19.538], [6.067, 3.894, 22.185], [9.882, 3.898, 23.723], [7.442, 3.901, 23.653], [0.822, 10.899, 22.193], [9.884, 7.401, 23.717], [0.734, 5.277, 18.036], [6.394, 5.564, 18.151], [1.034, 10.98, 20.093], [5.949, 2.136, 18.226], [4.977, 4.066, 18.568], [7.7, 5.669, 19.67], [2.195, 7.401, 23.675], [4.638, 3.889, 23.721], [0.824, 3.9, 22.202], [2.12, 5.491, 19.533], [8.775, 4.006, 19.194], [10.207, 5.649, 21.907], [5.121, 10.617, 18.238], [2.231, 9.146, 21.713], [9.068, 9.394, 18.024], [3.022, 4.99, 15.546], [3.448, 0.67, 19.247], [7.479, 9.148, 21.708], [10.048, 3.701, 17.603], [10.206, 9.15, 21.901], [1.247, 9.672, 17.897], [2.234, 5.651, 21.72], [8.737, 9.149, 23.29], [3.487, 2.141, 23.298], [7.561, 2.112, 19.536], [6.288, 7.395, 20.035], [7.481, 5.656, 21.704], [2.255, 2.319, 19.552], [4.638, 10.891, 23.723], [8.728, 1.858, 17.787], [9.884, 10.899, 23.716], [8.734, 2.149, 23.287], [7.478, 2.15, 21.701], [1.488, 7.434, 19.869], [8.832, 7.24, 19.432], [10.206, 2.152, 21.903], [4.951, 2.142, 21.902], [6.328, 10.825, 19.995], [6.36, 3.866, 20.105], [4.956, 5.645, 21.91], [3.487, 9.141, 23.299], [8.818, 10.978, 20.015], [4.874, 5.658, 14.817], [8.734, 5.649, 23.29], [7.793, 9.071, 19.55], [6.068, 10.895, 22.191], [0.989, 3.839, 20.122], [9.297, 6.68, 15.336], [3.824, 5.927, 18.502], [2.231, 2.154, 21.713], [4.954, 9.143, 21.908], [0.568, 8.887, 15.126], [7.444, 7.4, 23.669], [4.834, 10.751, 16.299], [0.825, 7.4, 22.198], [6.073, 7.395, 22.196], [3.49, 5.642, 23.303], [10.111, 10.965, 18.503], [3.926, 8.792, 18.508], [0.81, 2.131, 17.951], [3.579, 3.854, 20.038], [10.506, 4.1, 15.531], [2.816, 2.39, 15.286], [8.843, 4.674, 14.723], [2.353, 10.612, 15.9], [10.462, 7.556, 17.465], [6.792, 2.161, 15.84], [5.357, 3.213, 12.343], [1.725, 3.953, 13.823], [6.35, 4.544, 14.13], [5.289, 7.142, 16.066], [8.819, 2.569, 13.984], [6.678, 1.166, 13.416], [5.014, 3.866, 16.358], [8.269, 9.332, 15.058], [8.192, 4.206, 16.406], [9.532, 8.299, 14.228], [6.028, 9.247, 14.262], [6.454, 9.057, 18.011]]}, "run_times": ["melt and quench of 2 cells with the learned potential PET-MAD, 64 runs (162 atoms): 2,706 to 5,179 s each on 4 vCPUs (AMD EPYC, Intel Xeon).", "r²SCAN relaxation, 128 runs (162 atoms): 121 to 1,333 s each on 16 vCPUs (AMD EPYC, Intel Xeon).", "HSE06 single point, 4 runs (162 atoms): 609 to 1,243 s each on 16 vCPUs (AMD EPYC, Intel Xeon)."]}